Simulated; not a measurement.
{"formula": "CaAg4Sn12", "space_group": "Im-3", "property": "optical response and colour of a metal", "method": {"name": "r²SCAN", "program": "dft", "known_error": "In our tests on 21 metals, its reflectance near 633 nm missed the measured one by 4 percentage points in the median, but by 19 to 28 in copper, TiN and AuAl₂, and in an earlier test by 38 in VN."}, "notes": ["The spectrum is that of independent particles, without local fields or spin–orbit coupling. The free electrons' damping isn't calculated, but taken as 0.1 eV. The transitions between bands are smeared by 0.1 eV, and their lifetimes, which would smooth peaks and dips, are left out.", "A reflectance is a flat surface's at normal incidence, and the colour is that of its mirror reflection in daylight. They and ε are means over polarisations. The film is free-standing and has that mean ε, and the sunlight is AM1.5G. The sphere is far smaller than the wavelength, and a value for a range is a mean over photon energy.", "r²SCAN puts the filled d bands of Ag too high, so any transitions from them begin too low, in a true metal by some tenths of an eV.", "The lowest plasmon is taken as the first energy at which ε₁ rises through zero with an ε₂ under 2, or under 5 if that zero is sharp. The strongest peak of energy loss can lie far higher. Over 8 eV ε₁ often grazes zero, so the plasmon can be many eV wide, and another zero could have counted. Its energy hasn't been tested against measurement.", "The remaining notes are on the crystal's structure and ground state.", "r²SCAN puts grey tin, the reference for Sn, about 0.1 eV per atom too far below white tin, the metal (against the real difference in Mehl et al., arXiv:2010.07168). So a metal's formation energy can be about 0.1 eV too high for each Sn atom, as our fit to measured intermetallics also finds, with a wide scatter. That changes its energy above the hull only where elemental Sn is a competing phase."], "values": {"unscreened_plasma_energy_of_free_electrons_eV": 3.08, "lowest_plasmon_eV": 12.34, "interband_onset_eV": null, "reflectance_percent": {"450 nm": 68, "550 nm": 71, "633 nm": 75, "650 nm": 75}, "permittivity_at_633_nm": {"ε1": -21, "ε2": 24}, "interband_ε2": {"0.5 eV": 125, "0.75 eV": 102, "1 eV": 69, "1.25 eV": 61, "1.5 eV": 45, "2 eV": 23, "3 eV": 12, "5 eV": 3.8}, "plasmonic_quality_−ε1/ε2_at_633_nm": 0.86, "colour_CIELAB": {"L*": 88, "a*": 1, "b*": 3, "C*": 3}, "sunlight_absorbed_by_an_opaque_piece_percent": 27, "daylight_through_a_10_nm_film_percent": 18, "absorption_of_a_small_sphere_in_water_um2_per_um3": {"400 to 700 nm": 12, "700 to 1350 nm": 2.5}, "mean_interband_ε2_from_800_to_2500_nm": 77}, "structure": {"cell": {"a": 9.672}, "sites": [["Ca", "2a", 0, 0, 0], ["Ag", "8c", 0.25, 0.25, 0.25], ["Sn", "24g", 0, 0.1551, 0.3495]], "relaxed_in": "r²SCAN", "starting_structure": "a guess, made by putting other elements into a known structure and scaling its cell"}, "ground_state": {"method": "r²SCAN", "program": "dft", "energy_above_hull_meV_per_atom": 153, "magnetic_order": "none"}, "notes_on_the_results": {"notes": ["The mean ε₁ first rises through zero at 0.65 eV, but with an ε₂ of 100 that is too damped to count as a plasmon. The lowest zero that is sharp, or has little loss, is the plasmon at 12.34 eV.", "The mean ε₂ of the transitions between bands is already over 1 at 0.3 eV, the lowest energy that is looked at, so no onset is given. A clear window, in which it stays under 1 just above the plasmon, is looked for only where the plasmon lies under 5 eV.", "The absorption of a small sphere of it in water has no strong, clear peak between 0.5 and 5 eV, but rises to 134 μm² per μm³ by 5 eV. The sphere's plasmon needs ε₁ near −3.5 and a small ε₂."]}, "run_times": {"this_property": ["r²SCAN single point with independent-particle optics (17 atoms, 6×6×6 k-mesh, 260 bands, k·p interpolation between the k-points): 1.7 min on 4 vCPUs (AMD EPYC)."]}}